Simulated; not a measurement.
{"material": "amorphous SiO₂/largely crystalline HfO₂ with an oxide layer of 75% Sc and 25% Al", "family": "dipole layers between amorphous silica and largely crystalline hafnia", "design": {"dopant": "Sc", "codopant": "Al", "share": 25}, "added_cations_1e14_per_cm2": {"Al": 1.81, "Sc": 5.44}, "method": "Learned potentials made this structure. NEP89 quenched the two films, and PET-MAD relaxed them, and then, with every mass set to 25 u, melted the middle of the stack at 5000 K, held it at 3200 K for 4.5 ps, cooled it to 1400 K in 9 ps and then to 100 K, and relaxed it. r²SCAN at 500 eV (PAW, Γ point, dipole correction) then relaxed it for up to 12 steps, towards 0.12 eV/Å. Atoms tagged 0 stayed where the potentials put them, and those tagged 2 moved as one body. The undoped stacks' and crystalline oxides' values were calculated beforehand in the DFT code, with the same PAW files. A threshold shift is the vacuum step of a blank, which is the same stack with a layer of HfO₂, less this stack's.", "check_against_measurements": "This method missed its check: for six elements, differences between mean shifts were 0.32 V off, where 0.25 was allowed and predicting no change gives 0.44. That supports a large change's direction, and not its size. The other quantities are unchecked. Measured with Al alone, in other stacks: +40 mV for each 10¹⁴/cm² (Suarez-Segovia et al., IEEE Electron Device Letters), and +0.12 V for 0.56 nm of its oxide (Zheng et al., IEEE Transactions on Electron Devices, 2022). Measured with Sc alone, in other stacks: −0.05 V for a whole film of its oxide, with fixed charge taken out (Adachi et al., ECS Transactions 11(4), 157, 2007).", "limits": "There is no silicon channel, gate metal or fixed charge, and the layer was put at the interface by hand. The potentials have no explicit long-range electrostatics. PET-MAD's energies favour large dipoles more than r²SCAN's do, so it probably exaggerates differences between layers. The slab's free faces can set its gap. The melt's height is fixed by an assumed volume for each oxide, which the added thickness mostly repeats.", "note": "This is one small glass. Its step scatters from glass to glass by 0.6 to 1.2 V, depending on the layer, so only the mean of many is a prediction. A state's shares are as the DFT code divides it among the atoms, and another division would give other shares.", "zero_of_the_shifts": "The blank only adds HfO₂ to HfO₂, which should shift nothing, yet its vacuum step lies 0.26 ± 0.05 V from that of the stack with no layer, for an unknown cause. So the zero of these shifts is unsure by about that much, and those from the blank were mostly more negative than the measured ones. This layer's mean shift is negative from the blank and positive from the stack with no layer, so the calculation doesn't show which way it moves a threshold.", "threshold_shift_of_all_cells_V": {"mean": -0.063, "standard_error": 0.067, "cells": 127, "mean_from_the_stack_with_no_layer": 0.198}, "r2SCAN": {"vacuum_step_hafnia_less_silica_eV": -0.818, "slab_gap_eV": 4.001, "highest_filled_state_shares": {"Si": 0.0, "O": 0.94, "Hf": 0.05, "Sc": 0.01, "Al": 0.0}, "lowest_empty_state_shares": {"Si": 0.01, "O": 0.25, "Hf": 0.11, "Sc": 0.62, "Al": 0.0}, "threshold_shift_V": -0.783, "largest_force_left_eV_per_angstrom": 0.112, "dopants": {"Al": {"effective_coordination_number": 3.92, "oxygen_bond_angstrom": 1.775, "share_of_its_oxygens_on_Si": 0.75, "share_of_its_oxygens_on_Hf": 0.38}, "Sc": {"effective_coordination_number": 4.34, "oxygen_bond_angstrom": 2.035, "share_of_its_oxygens_on_Si": 0.33, "share_of_its_oxygens_on_Hf": 0.79}}, "Si_O_Si_bridges": 39, "oxygens_on_one_Si": 18, "O_O_bonds": 0}, "structure_from_the_learned_potentials": {"cell_angstrom": [10.5, 10.5, 29.0], "elements": "Si Si Si Si O Si O O O O O O O O Si O Si O O O O Si Si O Si O Si Si O Si O Si O O Si O O Si Si O Si O O O Si O Si O O O O O O O O Si O O O Si O O O O O O Si O O O Si O O O O Hf Hf Hf O O Hf O Hf O Hf O O Hf O O Hf Hf O O Hf Hf O O Hf Hf O O O O Hf O O Hf O Hf O O Hf O O O O O O O Hf O O O O Hf Hf O O O O O Hf Hf O O O O O O O O Hf Hf Sc O O O O Sc Sc O Sc O Sc O O O O Sc Al O O Al", "tags": "10110101010010101001100110010000001010010001110011011111001011010101111012222222211112211112212111111122111221212121221211121121221112221212222211111111111111111111", "positions_angstrom": [[5.445, 6.962, 16.316], [0.029, 0.477, 6.405], [8.397, 0.342, 14.945], [1.36, 0.861, 9.964], [0.359, 4.674, 5.766], [9.562, 2.792, 10.847], [9.82, 3.483, 7.788], [1.444, 5.374, 12.65], [0.684, 6.24, 7.976], [7.04, 6.951, 16.001], [0.181, 1.954, 5.754], [3.672, 9.9, 8.057], [2.529, 7.778, 9.285], [10.15, 7.222, 5.777], [3.955, 4.256, 9.498], [7.643, 7.976, 5.855], [1.684, 6.413, 9.246], [6.54, 6.491, 7.653], [8.519, 3.264, 5.485], [2.534, 5.921, 17.838], [1.939, 0.895, 14.694], [5.299, 6.483, 8.665], [2.772, 0.63, 7.456], [7.632, 1.714, 15.371], [8.38, 5.904, 13.174], [7.267, 3.893, 7.707], [9.726, 9.904, 8.926], [4.441, 3.293, 12.253], [4.418, 3.445, 8.156], [9.18, 8.419, 6.281], [9.658, 9.838, 5.606], [4.358, 3.107, 6.586], [4.987, 6.878, 5.574], [2.139, 1.494, 8.684], [9.658, 5.763, 10.433], [1.559, 10.446, 6.614], [6.25, 3.737, 14.716], [0.732, 6.16, 6.346], [6.57, 6.749, 6.064], [5.174, 7.998, 9.198], [3.713, 6.039, 6.237], [9.44, 8.628, 7.9], [3.912, 6.239, 7.841], [3.9, 3.233, 10.739], [3.778, 8.813, 9.288], [3.859, 9.44, 10.767], [8.556, 4.02, 8.662], [9.779, 0.637, 7.85], [7.809, 0.29, 13.404], [6.839, 6.256, 13.305], [2.232, 6.563, 5.844], [0.216, 1.926, 10.21], [5.191, 5.324, 9.779], [2.052, 8.81, 12.78], [8.263, 3.028, 9.898], [2.976, 9.912, 12.023], [7.074, 5.351, 5.414], [8.817, 5.601, 8.985], [8.939, 6.456, 11.711], [9.993, 3.36, 6.177], [0.517, 6.673, 10.393], [3.352, 2.625, 13.282], [3.708, 4.437, 5.889], [0.759, 9.906, 9.524], [3.584, 1.677, 6.497], [4.398, 4.801, 12.889], [7.146, 3.866, 6.083], [2.508, 5.035, 9.526], [2.092, 0.641, 11.384], [8.797, 10.098, 10.246], [3.433, 1.242, 14.183], [5.812, 2.971, 5.852], [0.726, 5.643, 19.95], [0.687, 6.704, 23.533], [7.691, 6.704, 23.526], [4.19, 0.085, 22.055], [5.94, 2.75, 23.156], [7.69, 0.087, 22.057], [5.94, 4.22, 21.763], [9.442, 6.749, 21.57], [9.439, 2.749, 23.162], [10.012, 9.44, 12.852], [1.496, 7.124, 16.578], [7.575, 0.317, 19.914], [0.72, 2.163, 16.208], [5.941, 6.748, 21.57], [9.44, 4.221, 21.772], [2.245, 1.788, 19.549], [3.914, 2.932, 19.504], [4.217, 5.595, 19.965], [7.681, 9.947, 18.145], [7.69, 5.335, 22.053], [7.686, 3.897, 23.583], [5.36, 6.109, 17.729], [0.69, 5.337, 22.058], [7.482, 2.632, 13.462], [4.067, 8.093, 19.661], [7.711, 5.998, 19.809], [8.886, 7.61, 16.092], [4.37, 9.455, 18.217], [0.861, 0.24, 19.955], [6.218, 8.664, 18.735], [2.436, 1.501, 21.573], [2.439, 9.473, 21.772], [9.442, 2.079, 19.278], [4.146, 0.359, 19.74], [1.822, 6.757, 14.726], [0.688, 0.087, 22.059], [5.942, 1.497, 21.573], [5.875, 6.873, 19.529], [2.436, 6.752, 21.575], [9.461, 0.391, 18.04], [4.19, 5.336, 22.054], [4.398, 1.419, 15.424], [4.192, 6.702, 23.528], [1.697, 3.702, 15.516], [9.439, 9.472, 21.767], [4.191, 3.895, 23.581], [5.977, 0.643, 17.739], [5.941, 9.47, 21.766], [5.87, 1.951, 19.414], [7.643, 2.866, 19.493], [2.419, 8.668, 17.747], [0.689, 1.455, 23.534], [9.374, 6.744, 14.201], [9.617, 6.652, 19.32], [2.44, 2.749, 23.159], [0.273, 8.734, 15.981], [7.688, 9.146, 23.583], [0.687, 9.147, 23.584], [4.81, 8.424, 16.487], [0.575, 8.083, 19.372], [2.332, 7.042, 19.538], [2.438, 8.0, 23.16], [4.19, 9.144, 23.582], [0.69, 3.897, 23.586], [8.554, 4.288, 13.266], [7.69, 1.454, 23.532], [10.183, 6.379, 17.17], [4.189, 1.453, 23.528], [2.44, 4.222, 21.77], [9.439, 1.5, 21.576], [5.94, 7.998, 23.156], [9.439, 7.998, 23.156], [4.072, 4.536, 18.287], [10.141, 4.294, 10.926], [8.06, 9.588, 15.909], [8.721, 8.18, 18.115], [4.627, 6.033, 15.242], [0.766, 9.828, 14.272], [0.66, 9.81, 18.245], [0.707, 2.92, 19.749], [0.748, 7.079, 12.873], [5.604, 3.331, 17.802], [5.901, 2.309, 16.211], [9.045, 1.883, 12.086], [9.964, 0.805, 15.034], [1.785, 1.118, 17.613], [9.897, 2.858, 17.428], [2.533, 4.881, 14.123], [5.655, 5.263, 14.054], [5.91, 2.623, 12.294], [3.93, 0.084, 13.15], [8.935, 10.491, 11.98]]}, "structure_after_r2SCAN": {"cell_angstrom": [10.5, 10.5, 29.0], "elements": "Si Si Si Si O Si O O O O O O O O Si O Si O O O O Si Si O Si O Si Si O Si O Si O O Si O O Si Si O Si O O O Si O Si O O O O O O O O Si O O O Si O O O O O O Si O O O Si O O O O Hf Hf Hf O O Hf O Hf O Hf O O Hf O O Hf Hf O O Hf Hf O O Hf Hf O O O O Hf O O Hf O Hf O O Hf O O O O O O O Hf O O O O Hf Hf O O O O O Hf Hf O O O O O O O O Hf Hf Sc O O O O Sc Sc O Sc O Sc O O O O Sc Al O O Al", "tags": "10110101010010101001100110010000001010010001110011011111001011010101111012222222211112211112212111111122111221212121221211121121221112221212222211111111111111111111", "positions_angstrom": [[5.281, 7.128, 16.228], [0.029, 0.477, 6.405], [8.265, 0.459, 14.864], [1.336, 0.891, 9.959], [0.359, 4.674, 5.766], [9.552, 2.82, 10.848], [9.82, 3.483, 7.788], [1.336, 5.448, 12.646], [0.684, 6.24, 7.976], [6.876, 7.123, 15.903], [0.181, 1.954, 5.754], [3.672, 9.9, 8.057], [2.522, 7.794, 9.275], [10.15, 7.222, 5.777], [3.935, 4.27, 9.48], [7.643, 7.976, 5.855], [1.672, 6.435, 9.248], [6.54, 6.491, 7.653], [8.519, 3.264, 5.485], [2.361, 6.111, 17.777], [1.832, 1.01, 14.642], [5.299, 6.483, 8.665], [2.772, 0.63, 7.456], [7.513, 1.836, 15.293], [8.294, 5.998, 13.121], [7.267, 3.893, 7.707], [9.726, 9.904, 8.926], [4.358, 3.359, 12.216], [4.418, 3.445, 8.156], [9.18, 8.419, 6.281], [9.658, 9.838, 5.606], [4.358, 3.107, 6.586], [4.987, 6.878, 5.574], [2.139, 1.494, 8.684], [9.648, 5.788, 10.424], [1.559, 10.446, 6.614], [6.164, 3.879, 14.622], [0.732, 6.16, 6.346], [6.57, 6.749, 6.064], [5.161, 7.996, 9.206], [3.713, 6.039, 6.237], [9.44, 8.628, 7.9], [3.912, 6.239, 7.841], [3.83, 3.239, 10.703], [3.772, 8.823, 9.298], [3.827, 9.455, 10.777], [8.556, 4.02, 8.662], [9.779, 0.637, 7.85], [7.678, 0.383, 13.328], [6.752, 6.366, 13.203], [2.232, 6.563, 5.844], [0.191, 1.956, 10.186], [5.187, 5.32, 9.774], [1.964, 8.895, 12.75], [8.253, 3.036, 9.896], [2.936, 9.962, 12.02], [7.074, 5.351, 5.414], [8.817, 5.601, 8.985], [8.906, 6.515, 11.666], [9.993, 3.36, 6.177], [0.5, 6.705, 10.375], [3.262, 2.705, 13.236], [3.708, 4.437, 5.889], [0.748, 9.923, 9.539], [3.584, 1.677, 6.497], [4.314, 4.882, 12.809], [7.146, 3.866, 6.083], [2.495, 5.059, 9.52], [2.073, 0.698, 11.374], [8.762, 10.127, 10.216], [3.336, 1.337, 14.151], [5.812, 2.971, 5.852], [0.544, 5.888, 19.867], [0.492, 6.975, 23.453], [7.495, 6.975, 23.446], [3.995, 0.356, 21.975], [5.744, 3.021, 23.076], [7.494, 0.358, 21.977], [5.744, 4.491, 21.683], [9.247, 7.02, 21.49], [9.244, 3.02, 23.082], [9.886, 9.486, 12.828], [1.325, 7.276, 16.503], [7.414, 0.52, 19.83], [0.58, 2.309, 16.125], [5.746, 7.019, 21.49], [9.245, 4.492, 21.691], [2.062, 2.023, 19.463], [3.729, 3.167, 19.445], [4.029, 5.832, 19.882], [7.5, 10.153, 18.065], [7.495, 5.606, 21.972], [7.49, 4.168, 23.503], [5.199, 6.299, 17.649], [0.495, 5.608, 21.978], [7.392, 2.741, 13.402], [3.89, 8.321, 19.581], [7.52, 6.23, 19.748], [8.725, 7.767, 16.028], [4.18, 9.653, 18.129], [0.644, 0.504, 19.872], [6.035, 8.862, 18.624], [2.241, 1.772, 21.493], [2.243, 9.744, 21.692], [9.284, 2.264, 19.178], [3.972, 0.587, 19.636], [1.707, 6.87, 14.674], [0.492, 0.358, 21.978], [5.746, 1.768, 21.492], [5.684, 7.091, 19.449], [2.241, 7.023, 21.494], [9.287, 0.574, 17.929], [3.994, 5.607, 21.974], [4.286, 1.567, 15.392], [3.996, 6.973, 23.448], [1.627, 3.832, 15.49], [9.244, 9.743, 21.686], [3.995, 4.166, 23.501], [5.834, 0.863, 17.65], [5.745, 9.741, 21.686], [5.688, 2.176, 19.322], [7.48, 3.058, 19.372], [2.224, 8.835, 17.692], [0.494, 1.726, 23.453], [9.262, 6.835, 14.164], [9.428, 6.885, 19.261], [2.244, 3.02, 23.078], [0.118, 8.877, 15.896], [7.493, 9.417, 23.503], [0.491, 9.418, 23.504], [4.598, 8.572, 16.401], [0.38, 8.322, 19.344], [2.143, 7.272, 19.46], [2.243, 8.271, 23.08], [3.995, 9.415, 23.502], [0.495, 4.168, 23.506], [8.476, 4.384, 13.193], [7.495, 1.726, 23.452], [10.022, 6.557, 17.117], [3.994, 1.724, 23.447], [2.244, 4.493, 21.689], [9.244, 1.772, 21.496], [5.745, 8.269, 23.076], [9.243, 8.27, 23.076], [3.882, 4.75, 18.206], [10.126, 4.321, 10.917], [7.906, 9.726, 15.832], [8.55, 8.377, 18.036], [4.51, 6.163, 15.143], [0.655, 9.95, 14.216], [0.475, 10.006, 18.185], [0.528, 3.159, 19.636], [0.65, 7.163, 12.849], [5.404, 3.533, 17.704], [5.794, 2.49, 16.146], [9.016, 1.933, 12.086], [9.834, 0.923, 14.936], [1.624, 1.29, 17.538], [9.745, 3.016, 17.309], [2.464, 4.994, 14.095], [5.556, 5.4, 13.964], [5.825, 2.687, 12.244], [3.864, 0.152, 13.158], [8.831, 10.547, 11.945]]}, "run_times": ["melt and quench of 2 cells with the learned potential PET-MAD, 64 runs (164 atoms): 2,057 to 5,938 s each on 4 vCPUs (AMD EPYC, Intel Xeon).", "r²SCAN relaxation, 128 runs (164 atoms): 103 to 852 s each on 16 vCPUs (AMD EPYC, Intel Xeon).", "HSE06 single point, 4 runs (164 atoms): 403 to 654 s each on 16 vCPUs (AMD EPYC)."]}